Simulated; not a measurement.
{"material": "amorphous Ga₀.₆Zr₀.₄O₁.₄₆N₀.₁₆ on monolayer WSe₂", "family": "amorphous insulators on monolayer channels", "design": {"channel": "WSe2", "host": "Ga", "guest": "Zr", "share": 0.4, "nitrogen": 0.1}, "what": "one periodic stack of amorphous Ga₀.₆Zr₀.₄O₁.₄₆N₀.₁₆ and monolayer WSe₂, with two interfaces", "formula": "Ga30W12Zr20H8N8O77Se24", "method": "A stack is periodic, with one perfect trigonal prismatic sheet of 12 formula units between the two faces of a film of the insulator. The film was melted and quenched alone by the learned potential PET-MAD, with every mass set to 25 u, and four hydrogens on each face, which extra anions balance (two H₂O in an oxide). Restraints kept it within 21 Å, the anions apart, and each hydrogen on an anion near its face. That potential, with D3's dispersion, laid the sheet on the film and set the stack's height. Then r²SCAN+rVV10 relaxed its atoms for up to about eight steps at Γ, and r²SCAN at one other k-point lined up the sheet and the film's middle by the potentials at their atoms. The insulator's edges are medians over 6 cells of the glass alone, which PET-MAD quenched and r²SCAN relaxed. They are from PBE0 with 1/ε∞ of exact exchange, in one snapshot of PET-MAD's zero-point and 300 K vibrations. The sheet is cut from the 2H crystal, as r²SCAN+rVV10 relaxes that. Its edges are the free sheet's in HSE06, each moved as spin–orbit coupling moves r²SCAN's. The code is our DFT code, but for the crystal, the spin–orbit shifts and the glass's ε∞, which are VASP's.", "check_against_measurements": {"summary": "This method failed its check, against 20 barriers for holes by photoemission on MoS₂ and WS₂ of one or more layers. A change of insulator was 1.31 eV off (root mean square), where 0.5 was allowed and predicting no change gives 1.28. The values were 1.0 eV off, and the worst, one each of TiO₂ and ZnO, 2.5 eV. Three changes of channel on silica were 0.95 eV off, against 0.57. Six conduction edges by internal photoemission were from 0.4 eV too low to 1.4 eV too high. These figures are from before hydrogen was tethered to the anions in the melt. The channel's gap, which the barrier for electrons subtracts, is unchecked, as are the density, the permittivity and the bonds.", "properties": {}}, "caveats": ["The barriers rest on the dipoles of the film's faces, which the potential and the assumed amount of hydrogen set, and the standard errors leave that out. The potential feels no long-range field, and nothing keeps a film unpolarised. So a stack's barriers are for the film's middle, between faces whose own can differ by 2 eV. An insulator that is grown on a sheet may meet it quite differently, and its screening of the sheet's gap isn't included.", "A stack has a gap if r²SCAN gives it over 0.3 eV at its one k-point. The others are averaged in, and the mean is unsound if they are the majority.", "By our own rule, a cell is partly crystallised if its cations' strongest Bragg peak is over half a perfect crystal's. Glassy ones have 0.15 to 0.4 of it, and some lie between.", "The hybrid's gaps of these glasses can miss those of real films by about 2 eV either way. Silica's is 9.9 eV against a measured 8.9 (Afanas'ev and Stesmans, 2000).", "The quick quench leaves defects in some films, such as molecules of water, or silicon with under four anions."], "this_stack": {"electron_barrier_ev": 0.77, "hole_barrier_ev": 2.345, "r2scan_gap_at_one_k_point_ev": 2.247}, "mean_of_all_stacks": {"electron_barrier_ev": 0.635, "hole_barrier_ev": 2.481, "percent_with_a_gap": 100.0}, "partly_crystallised": false, "strongest_bragg_peak_of_the_cations": 0.287, "closest_pair_across_without_hydrogen": {"atoms": "Se–O", "angstrom": 2.92}, "hydrogens_on_no_anion": 0, "oxygens_with_two_or_more_hydrogens": 0, "quench_ps": 14.7, "structure_from_learned_potential": {"lattice_angstrom": [[11.424, 0.0, 0.0], [-5.712, 9.894, 0.0], [0.0, 0.0, 23.808]], "sites_fractional": [["W", 0.1525, 0.6558, 0.0789], ["Se", 0.8202, 0.325, 0.0081], ["Se", 0.8191, 0.321, 0.148], ["W", 0.3202, 0.9913, 0.0779], ["Se", 0.9847, 0.6548, 0.0105], ["Se", 0.9864, 0.6571, 0.1492], ["W", 0.1535, 0.157, 0.0772], ["Se", 0.8221, 0.8239, 0.0086], ["Se", 0.8205, 0.8272, 0.1478], ["W", 0.319, 0.49, 0.0778], ["Se", 0.9874, 0.1579, 0.0071], ["Se", 0.987, 0.1568, 0.1467], ["W", 0.4862, 0.8241, 0.0772], ["Se", 0.1527, 0.4907, 0.0078], ["Se", 0.1528, 0.4889, 0.148], ["W", 0.4856, 0.3233, 0.0778], ["Se", 0.1527, 0.9888, 0.008], ["Se", 0.1543, 0.992, 0.1482], ["W", 0.6546, 0.6591, 0.0785], ["Se", 0.3197, 0.3235, 0.0078], ["Se", 0.3186, 0.3232, 0.1471], ["W", 0.8205, 0.9912, 0.077], ["Se", 0.4875, 0.6578, 0.0085], ["Se", 0.4862, 0.6579, 0.1476], ["W", 0.6528, 0.1571, 0.0771], ["Se", 0.318, 0.8228, 0.0086], ["Se", 0.3208, 0.8245, 0.1476], ["W", 0.8193, 0.4893, 0.0794], ["Se", 0.4864, 0.1576, 0.0074], ["Se", 0.487, 0.1575, 0.1476], ["W", 0.9869, 0.8242, 0.079], ["Se", 0.6546, 0.4913, 0.009], ["Se", 0.6512, 0.4908, 0.148], ["W", 0.9867, 0.3237, 0.0776], ["Se", 0.6532, 0.9907, 0.0067], ["Se", 0.6523, 0.9898, 0.146], ["Ga", 0.1167, 0.3115, 0.7491], ["Zr", 0.1923, 0.3646, 0.6137], ["Ga", 0.5833, 0.7733, 0.4105], ["O", 0.0768, 0.8887, 0.547], ["Ga", 0.8117, 0.0451, 0.4514], ["Zr", 0.6946, 0.5154, 0.4402], ["Zr", 0.3303, 0.7468, 0.553], ["Zr", 0.0746, 0.0431, 0.4036], ["O", 0.6378, 0.0628, 0.6011], ["O", 0.83, 0.9137, 0.6139], ["O", 0.7998, 0.4091, 0.7629], ["O", 0.2452, 0.641, 0.275], ["Zr", 0.0073, 0.0299, 0.5423], ["Ga", 0.8857, 0.9177, 0.8326], ["Zr", 0.4946, 0.1532, 0.8189], ["O", 0.2132, 0.4585, 0.3748], ["O", 0.8627, 0.6655, 0.6133], ["O", 0.7203, 0.7172, 0.7208], ["O", 0.1126, 0.3214, 0.2893], ["Zr", 0.2235, 0.5935, 0.4316], ["O", 0.0119, 0.8695, 0.3427], ["Ga", 0.4358, 0.249, 0.3949], ["O", 0.842, 0.4403, 0.5429], ["O", 0.7985, 0.6351, 0.3704], ["N", 0.065, 0.9922, 0.8471], ["O", 0.3541, 0.3931, 0.5527], ["O", 0.4659, 0.4956, 0.8966], ["O", 0.9399, 0.4603, 0.869], ["O", 0.3621, 0.2194, 0.8535], ["O", 0.7172, 0.5183, 0.855], ["O", 0.9308, 0.3902, 0.3036], ["Ga", 0.8337, 0.319, 0.8263], ["Ga", 0.8282, 0.7815, 0.658], ["O", 0.8071, 0.3841, 0.6411], ["O", 0.2955, 0.5761, 0.6064], ["Ga", 0.1157, 0.0562, 0.6809], ["O", 0.8287, 0.0539, 0.5307], ["O", 0.7701, 0.7131, 0.2631], ["O", 0.7838, 0.3995, 0.4064], ["Zr", 0.5276, 0.1497, 0.4978], ["Zr", 0.2646, 0.6373, 0.6854], ["O", 0.0694, 0.6173, 0.7038], ["O", 0.9405, 0.2782, 0.7763], ["O", 0.4344, 0.5738, 0.3048], ["O", 0.6661, 0.7692, 0.345], ["Zr", 0.506, 0.5896, 0.5326], ["Ga", 0.8486, 0.0947, 0.7303], ["O", 0.3249, 0.1051, 0.5158], ["O", 0.6382, 0.9569, 0.421], ["N", 0.1429, 0.1387, 0.6078], ["O", 0.0538, 0.7332, 0.8928], ["Ga", 0.8699, 0.3276, 0.4475], ["Ga", 0.1588, 0.8986, 0.8545], ["O", 0.6182, 0.9269, 0.7002], ["N", 0.031, 0.8623, 0.6785], ["O", 0.2482, 0.1094, 0.7411], ["O", 0.42, 0.3726, 0.2734], ["O", 0.6037, 0.6092, 0.6071], ["O", 0.1148, 0.1395, 0.4806], ["Ga", 0.6698, 0.01, 0.8362], ["O", 0.9412, 0.0386, 0.3396], ["O", 0.4051, 0.7285, 0.3925], ["O", 0.0344, 0.4637, 0.4715], ["Ga", 0.8462, 0.8466, 0.3181], ["O", 0.636, 0.4632, 0.6802], ["O", 0.559, 0.4248, 0.3702], ["O", 0.4004, 0.9377, 0.52], ["O", 0.6999, 0.4307, 0.2798], ["O", 0.4934, 0.0704, 0.7477], ["N", 0.3523, 0.3427, 0.6627], ["O", 0.0115, 0.3109, 0.5787], ["O", 0.1854, 0.8237, 0.789], ["O", 0.1147, 0.6733, 0.5817], ["O", 0.5641, 0.2723, 0.5682], ["O", 0.4092, 0.1248, 0.6504], ["Zr", 0.5685, 0.775, 0.7535], ["Ga", 0.6419, 0.6245, 0.8707], ["O", 0.029, 0.1257, 0.7276], ["O", 0.234, 0.3253, 0.8044], ["N", 0.6723, 0.1681, 0.8505], ["O", 0.8928, 0.9395, 0.4466], ["Ga", 0.2227, 0.9169, 0.4978], ["N", 0.7807, 0.9704, 0.7907], ["Zr", 0.001, 0.7225, 0.3937], ["Zr", 0.7096, 0.4764, 0.5942], ["Ga", 0.4201, 0.7261, 0.3135], ["O", 0.1012, 0.6261, 0.3683], ["Ga", 0.9062, 0.5938, 0.8537], ["O", 0.7999, 0.0624, 0.2536], ["N", 0.3526, 0.9692, 0.8636], ["Ga", 0.1964, 0.143, 0.8114], ["N", 0.1346, 0.4241, 0.691], ["Ga", 0.7651, 0.3562, 0.3315], ["O", 0.1427, 0.9158, 0.4299], ["O", 0.5519, 0.5743, 0.7974], ["Ga", 0.054, 0.7586, 0.7365], ["O", 0.245, 0.6729, 0.8766], ["Ga", 0.4977, 0.5173, 0.6661], ["Zr", 0.6173, 0.5699, 0.3072], ["O", 0.7322, 0.2055, 0.4961], ["Zr", 0.7034, 0.5313, 0.758], ["Zr", 0.8191, 0.2559, 0.5814], ["Ga", 0.6925, 0.9344, 0.5825], ["Zr", 0.9069, 0.1878, 0.3147], ["Zr", 0.9285, 0.4025, 0.7037], ["O", 0.3638, 0.7472, 0.7546], ["O", 0.6532, 0.5289, 0.5219], ["Zr", 0.5006, 0.0054, 0.6679], ["O", 0.5892, 0.6435, 0.4526], ["Ga", 0.407, 0.2409, 0.7063], ["O", 0.3536, 0.8272, 0.6392], ["O", 0.4439, 0.624, 0.7009], ["Ga", 0.3374, 0.8082, 0.8233], ["Zr", 0.3567, 0.224, 0.5826], ["Ga", 0.1125, 0.4899, 0.3175], ["O", 0.2688, 0.2201, 0.3699], ["O", 0.5286, 0.3125, 0.4619], ["O", 0.7077, 0.1738, 0.3301], ["O", 0.9024, 0.6771, 0.7843], ["O", 0.5244, 0.8408, 0.8336], ["O", 0.4771, 0.103, 0.4037], ["O", 0.5401, 0.7885, 0.5551], ["O", 0.3387, 0.6097, 0.4983], ["O", 0.4986, 0.9065, 0.3033], ["Ga", 0.419, 0.3942, 0.8243], ["Ga", 0.5614, 0.0235, 0.3628], ["Ga", 0.2854, 0.3741, 0.3221], ["O", 0.515, 0.3307, 0.7715], ["O", 0.1877, 0.73, 0.4819], ["O", 0.7627, 0.7958, 0.8813], ["Ga", 0.0044, 0.5855, 0.5161], ["O", 0.9089, 0.6409, 0.4677], ["O", 0.8449, 0.1994, 0.6739], ["O", 0.9019, 0.2045, 0.4085], ["Ga", 0.0493, 0.7797, 0.6098], ["H", 0.2151, 0.7061, 0.2726], ["H", 0.4183, 0.2877, 0.27], ["H", 0.7027, 0.0172, 0.2582], ["H", 0.7671, 0.4716, 0.2505], ["H", 0.3828, 0.9764, 0.9045], ["H", 0.4085, 0.5344, 0.9025], ["H", 0.118, 0.6954, 0.8927], ["H", 0.2987, 0.7011, 0.9105]]}, "structure_after_r2scan": {"lattice_angstrom": [[11.424, 0.0, 0.0], [-5.712, 9.894, 0.0], [0.0, 0.0, 23.808]], "sites_fractional": [["W", 0.1087, 0.6635, 0.0818], ["Se", 0.7756, 0.332, 0.0116], ["Se", 0.7766, 0.3287, 0.152], ["W", 0.2759, 0.9978, 0.0818], ["Se", 0.9403, 0.6629, 0.0127], ["Se", 0.9435, 0.665, 0.1531], ["W", 0.1093, 0.1642, 0.081], ["Se", 0.7767, 0.8313, 0.0119], ["Se", 0.7763, 0.8342, 0.1521], ["W", 0.2752, 0.4971, 0.0817], ["Se", 0.9429, 0.1645, 0.0105], ["Se", 0.9432, 0.1648, 0.1511], ["W", 0.4428, 0.8313, 0.0815], ["Se", 0.1095, 0.4982, 0.0109], ["Se", 0.1083, 0.4964, 0.1518], ["W", 0.4424, 0.3313, 0.082], ["Se", 0.1086, 0.9959, 0.0115], ["Se", 0.1094, 0.9986, 0.1521], ["W", 0.6109, 0.6659, 0.0824], ["Se", 0.2762, 0.331, 0.0113], ["Se", 0.2745, 0.3304, 0.1517], ["W", 0.776, 0.9984, 0.081], ["Se", 0.4432, 0.6641, 0.0119], ["Se", 0.4425, 0.6646, 0.152], ["W", 0.609, 0.1641, 0.0815], ["Se", 0.2753, 0.8307, 0.0117], ["Se", 0.2762, 0.8309, 0.1518], ["W", 0.7764, 0.4973, 0.0833], ["Se", 0.4424, 0.1648, 0.0115], ["Se", 0.4427, 0.1645, 0.1521], ["W", 0.9419, 0.831, 0.0825], ["Se", 0.6122, 0.4987, 0.0131], ["Se", 0.6084, 0.4983, 0.1528], ["W", 0.9432, 0.3313, 0.0809], ["Se", 0.6087, 0.9979, 0.0108], ["Se", 0.6093, 0.9975, 0.1515], ["Ga", 0.1222, 0.302, 0.7471], ["Zr", 0.2021, 0.3594, 0.6122], ["Ga", 0.5929, 0.7738, 0.4113], ["O", 0.0853, 0.886, 0.5447], ["Ga", 0.8182, 0.0493, 0.4536], ["Zr", 0.6991, 0.511, 0.4401], ["Zr", 0.3414, 0.7472, 0.5498], ["Zr", 0.0864, 0.0462, 0.4042], ["O", 0.6435, 0.0573, 0.604], ["O", 0.8406, 0.9097, 0.6124], ["O", 0.8103, 0.405, 0.7621], ["O", 0.2589, 0.6415, 0.2746], ["Zr", 0.0151, 0.0272, 0.5411], ["Ga", 0.9008, 0.9158, 0.8331], ["Zr", 0.5146, 0.1598, 0.8204], ["O", 0.2231, 0.4604, 0.3727], ["O", 0.8732, 0.6625, 0.6108], ["O", 0.7344, 0.7178, 0.7202], ["O", 0.1155, 0.3237, 0.2882], ["Zr", 0.2323, 0.5935, 0.4296], ["O", 0.0021, 0.8702, 0.3437], ["Ga", 0.4436, 0.2488, 0.3938], ["O", 0.8509, 0.4365, 0.5414], ["O", 0.8001, 0.6263, 0.3696], ["N", 0.0802, 0.9882, 0.846], ["O", 0.3653, 0.3888, 0.5528], ["O", 0.4806, 0.496, 0.8952], ["O", 0.9544, 0.4576, 0.8682], ["O", 0.3763, 0.2216, 0.853], ["O", 0.7317, 0.515, 0.8552], ["O", 0.9366, 0.3909, 0.3049], ["Ga", 0.8493, 0.3165, 0.8252], ["Ga", 0.8377, 0.7763, 0.6559], ["O", 0.8221, 0.3854, 0.6406], ["O", 0.3115, 0.5747, 0.6057], ["Ga", 0.1256, 0.0518, 0.6796], ["O", 0.8383, 0.0577, 0.5334], ["O", 0.7811, 0.7245, 0.2623], ["O", 0.7838, 0.3919, 0.4062], ["Zr", 0.5367, 0.1458, 0.4953], ["Zr", 0.281, 0.6365, 0.6824], ["O", 0.0866, 0.6156, 0.7036], ["O", 0.9512, 0.2761, 0.7736], ["O", 0.4493, 0.5721, 0.3057], ["O", 0.6778, 0.7744, 0.3461], ["Zr", 0.5146, 0.5875, 0.5331], ["Ga", 0.8497, 0.0788, 0.7241], ["O", 0.3347, 0.0995, 0.5157], ["O", 0.6473, 0.9582, 0.4209], ["N", 0.1539, 0.1365, 0.6068], ["O", 0.0731, 0.7284, 0.8916], ["Ga", 0.8759, 0.329, 0.448], ["Ga", 0.1737, 0.8947, 0.8535], ["O", 0.6564, 0.9362, 0.6984], ["N", 0.0413, 0.8576, 0.6764], ["O", 0.2578, 0.1065, 0.7398], ["O", 0.4113, 0.3569, 0.2718], ["O", 0.612, 0.6095, 0.6083], ["O", 0.1277, 0.1416, 0.4819], ["Ga", 0.6854, 0.0089, 0.8354], ["O", 0.9727, 0.0629, 0.3412], ["O", 0.415, 0.7287, 0.3919], ["O", 0.0432, 0.4635, 0.4692], ["Ga", 0.8501, 0.8756, 0.3107], ["O", 0.6523, 0.4653, 0.6803], ["O", 0.5667, 0.4209, 0.3686], ["O", 0.414, 0.9361, 0.5153], ["O", 0.7125, 0.4386, 0.2784], ["O", 0.512, 0.0769, 0.7492], ["N", 0.3691, 0.3375, 0.6616], ["O", 0.0245, 0.3116, 0.5767], ["O", 0.2015, 0.8292, 0.7852], ["O", 0.1237, 0.6691, 0.5798], ["O", 0.5745, 0.27, 0.5677], ["O", 0.4211, 0.1145, 0.6508], ["Zr", 0.5897, 0.7776, 0.7524], ["Ga", 0.6564, 0.6216, 0.8713], ["O", 0.0333, 0.1177, 0.724], ["O", 0.2435, 0.3201, 0.8018], ["N", 0.6887, 0.1667, 0.8509], ["O", 0.9023, 0.9467, 0.4493], ["Ga", 0.2313, 0.9143, 0.4949], ["N", 0.7963, 0.9684, 0.7913], ["Zr", 0.0028, 0.723, 0.3898], ["Zr", 0.7199, 0.4723, 0.5934], ["Ga", 0.4331, 0.7232, 0.3132], ["O", 0.1093, 0.6288, 0.3668], ["Ga", 0.9205, 0.5909, 0.8539], ["O", 0.797, 0.014, 0.2683], ["N", 0.3686, 0.9702, 0.8609], ["Ga", 0.2116, 0.1404, 0.8114], ["N", 0.1503, 0.4216, 0.6898], ["Ga", 0.7683, 0.3564, 0.3306], ["O", 0.1502, 0.9125, 0.4273], ["O", 0.5684, 0.5741, 0.7978], ["Ga", 0.0662, 0.7562, 0.7345], ["O", 0.2573, 0.6705, 0.8604], ["Ga", 0.5089, 0.5134, 0.6674], ["Zr", 0.637, 0.5795, 0.308], ["O", 0.7408, 0.2011, 0.4961], ["Zr", 0.7175, 0.5291, 0.7583], ["Zr", 0.8295, 0.2503, 0.5825], ["Ga", 0.7011, 0.9326, 0.5838], ["Zr", 0.912, 0.1903, 0.3162], ["Zr", 0.9422, 0.4008, 0.703], ["O", 0.4025, 0.7943, 0.7395], ["O", 0.6623, 0.5277, 0.5223], ["Zr", 0.5052, 0.9915, 0.6719], ["O", 0.5961, 0.641, 0.4525], ["Ga", 0.4201, 0.2335, 0.7061], ["O", 0.3627, 0.8228, 0.6336], ["O", 0.4523, 0.6179, 0.7053], ["Ga", 0.3573, 0.8197, 0.8141], ["Zr", 0.3692, 0.2205, 0.5821], ["Ga", 0.1199, 0.4924, 0.316], ["O", 0.2747, 0.218, 0.3713], ["O", 0.5328, 0.3095, 0.4621], ["O", 0.7135, 0.1731, 0.3258], ["O", 0.9168, 0.6735, 0.7836], ["O", 0.5375, 0.8385, 0.829], ["O", 0.4883, 0.1035, 0.4024], ["O", 0.5516, 0.7881, 0.5532], ["O", 0.3463, 0.6063, 0.4971], ["O", 0.5167, 0.9041, 0.3023], ["Ga", 0.4274, 0.3955, 0.8233], ["Ga", 0.5714, 0.0225, 0.3615], ["Ga", 0.2895, 0.3708, 0.3204], ["O", 0.5271, 0.3302, 0.7709], ["O", 0.1992, 0.7298, 0.4812], ["O", 0.7826, 0.7908, 0.8822], ["Ga", 0.0124, 0.5838, 0.514], ["O", 0.9172, 0.6385, 0.4651], ["O", 0.8629, 0.2013, 0.6705], ["O", 0.9047, 0.2051, 0.4076], ["Ga", 0.0597, 0.7772, 0.6073], ["H", 0.233, 0.7092, 0.2685], ["H", 0.4027, 0.2688, 0.2683], ["H", 0.6987, 0.9768, 0.2702], ["H", 0.7802, 0.477, 0.2491], ["H", 0.4005, 0.9705, 0.9011], ["H", 0.4287, 0.5144, 0.9222], ["H", 0.1367, 0.6902, 0.8874], ["H", 0.3131, 0.6681, 0.8902]]}, "definitions": "The barrier for holes is the channel's valence edge less the insulator's, and that for electrons is the insulator's conduction edge less the channel's. By our own rule, the glass's valence edge passes over one filled level for every 20 anions, which in oxides usually puts it 0.2 to 0.7 eV under the highest, and with nitrogen can put it further. Its conduction edge passes over up to as many empty levels that are spread over fewer than ten atoms.", "run_times": ["r²SCAN and HSE06 on the channel in our DFT code, 2 runs (3 to 12 atoms): 24 to 45 s each on 16 vCPUs (AMD EPYC, Intel Xeon).", "melt, quench and vibrations of the glass with PET-MAD, 6 runs (118 atoms): 2,119 to 3,354 s each on 4 vCPUs (AMD EPYC).", "r²SCAN relaxation of the glass in our DFT code, 6 runs (118 atoms): 194 to 654 s each on 16 vCPUs (AMD EPYC).", "levels of the glass in our DFT code, once with HSE06 and twice with dielectric-dependent PBE0, 6 runs (118 atoms): 356 to 758 s each on 16 vCPUs (AMD EPYC, Intel Xeon).", "melt and quench of the film with PET-MAD, 16 runs (143 atoms): 2,160 to 3,757 s each on 4 vCPUs (AMD EPYC).", "relaxation of the sheet on the film with PET-MAD and D3, 16 runs (179 atoms): 588 to 1,234 s each on 4 vCPUs (AMD EPYC).", "r²SCAN+rVV10 relaxation of the stack in our DFT code, 16 runs (179 atoms): 93 to 148 s each on 16 vCPUs (AMD EPYC, Intel Xeon)."]}